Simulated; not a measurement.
{"fragment": "NH2NH", "formula": "H3N2", "covered_by": "PhEt*, 3 in the cell, or 1.7 a nm²", "abbreviations": {"PhEt": "ethylbenzene, C8H10"}, "face": "Mo(110)", "about": "Part of a network of reactions for the thermal atomic layer deposition of Mo on itself. The slab was cut from the crystal at rev-vdW-DF2's lattice (a = 3.149 Å), and is 6.7 Å thick, with its lowest 50% of atoms held. In rev-vdW-DF2's tests of this slab with Cl, CO and an adatom, a finer k-mesh than the energies' moved an energy of adsorption by up to 0.03 eV (1.5%), a wider cell (where the site was the same) by 0.02 eV (0.8%), and more held layers by 0.02 eV (0.9%), where the percentages are of those energies' mean size. ", "method": "Plane-wave PAW DFT in our DFT code. rev-vdW-DF2 made the structures and vibrations, from starts that learned potentials proposed, and r²SCAN+rVV10, optB88-vdW and RPBE are single points on those structures. optB88-vdW is close kin to rev-vdW-DF2, so their agreement shows little. RPBE has no dispersion, so it binds large fragments too weakly, to the slab and to each other. A star marks what is adsorbed. Energies are electronic, with no zero-point energy unless they say so. PET-MAD ran with D3 dispersion. The slab is Mo100, with its lowest 50 atoms held, in a cell of 1.75 nm² by 25 Å, with a dipole correction. Its k-mesh is 2×2 shifted for structures and 3×3 for energies, which are extrapolated from a Gaussian smearing of 0.2 eV. Each energy had a search for lower electronic states. rev-vdW-DF2's also tested for a magnet, and the other methods have spin only where it found one. In a bond or a structure the slab's atoms are marked (s) and the layer's (l), and z is from the slab's highest atom under the layer alone. Atoms count as bonded within 1.22 times the sum of their covalent radii plus 0.1 Å, and hollows of different stacking aren't told apart. Wavenumbers are with the slab held still, so by the reduced mass the stretch of a bond to one of its atoms is too low, by up to about half where that atom is much the lighter. The layer is held still too, so the stretch of a heavy atom's bond to one of its light atoms can be several times too low. The layer's copies are spectators, and whatever the equation names is added to them. Every structure has that same count, which stay whole on the slab but are arranged anew, and its energy is taken against the layer alone, as its own search arranged it, which needn't be the lowest way. What is added can squeeze the spectators into the rest of a small cell, which can cost more than on a wide face at this coverage. Only a metal atom that is added, bare or in a complex, may bond to spectators, and not if one of its ligands is their like. Any other bond to one counts as another species, and so as another step. Whether such a layer would form, or last at a process's temperature, isn't tested here.", "the_layer_alone_in_rev-vdW-DF2": {"copies_by_their_bonds": {"C to 1 Mo (×3); C to 2 Mo (×2); C to 3 Mo": 3}}, "known_errors": ["Against 9 binding energies of H, O and small molecules on Ru, Rh and Ir, derived from measurements, the mean absolute error was 0.33 eV (29% of the mean size) in rev-vdW-DF2, 0.49 (43%) in r²SCAN+rVV10, 0.33 (29%) in optB88-vdW and 0.29 (25%) in RPBE. In rev-vdW-DF2, all of them were too strong. RPBE's error is mostly that of NH₃ and two alkanes, which it binds too weakly or not at all. In rev-vdW-DF2, 7 differences between them of over 0.2 eV (0.61 on average) were 25% off, and 100% had the right sign. So rev-vdW-DF2 missed our pass mark (0.2 eV and 25%, with differences under 50% off and 85% right in sign). Trends between faces are barely tested. No measured case had a halogen, a precursor or a large ligand, or was on Mo or a compound.", "That check is of clean faces. Among spectators only two values were checked, water's binding among O on Ru and CO's barrier to burning among O on Rh (with 0.44 of a layer, against the measured 0.5), and the mean absolute error was 0.18 eV (20% of the mean size) in rev-vdW-DF2, 0.33 (37%) in r²SCAN+rVV10, 0.18 (21%) in optB88-vdW and 0.27 (30%) in RPBE. These are too few for a pass.", "A lower arrangement may exist. A fragment that is no step's reactant has seldom had such a start.", "Of 161 random states and tops on covered faces, a search twice as long from another seed found one lower by over 0.1 eV for 29 (18%), by 1.12 eV at most, and only a higher one for 25. It found one for 1 of the 2 that had none.", "In 14 random cases with no spin in the narrower cells, VASP's r²SCAN+rVV10 gave the saddles' heights over their two ends within 0.008 eV of this program's on average (1.0% of their mean size), and 0.04 eV at worst."], "search": "The learned potential PET-MAD relaxed 73 starts, and then 32 changes to the lowest. Another learned potential relaxed the lowest again. DFT relaxed 4 of the proposed structures.", "reaction": "2 NH3(g) → NH2NH* + 1.5 H2(g)", "its_energy_eV": {"covered": {"rev-vdW-DF2": -0.14, "r²SCAN+rVV10": -0.1, "optB88-vdW": -0.16, "RPBE": 0.99, "range": "1.15 eV, 331% of their mean size (0.06 eV without RPBE)", "signs": "differ, but only by RPBE's"}, "clean": {"rev-vdW-DF2": -0.38, "r²SCAN+rVV10": -0.35, "optB88-vdW": -0.4, "RPBE": 0.56}}, "rise_from_the_clean_face_eV": {"rev-vdW-DF2": 0.24, "r²SCAN+rVV10": 0.25, "optB88-vdW": 0.24, "RPBE": 0.43, "range": "0.19 eV, 66% of their mean size (0.01 eV without RPBE)", "signs": "agree"}, "in_rev-vdW-DF2": {"bonded": "N to 2 Mo; N to 1 Mo", "bonded_on_the_clean_face": "N to 2 Mo; N to 1 Mo", "bonds_to_the_slab_Å": {"N1–Mo(s)": [2.17, 2.2], "N3–Mo(s)": [2.3]}, "own_bonds_Å": {"N1–H2": 1.03, "N1–N3": 1.46, "N3–H4": 1.03, "N3–H5": 1.03}, "bader_charge_e": -0.54, "bader_charges_e": {"N1": -0.84, "H2": 0.33, "N3": -0.74, "H4": 0.36, "H5": 0.35}, "work_function_eV": {"the_layer_alone": 3.58, "with_it": 3.36}, "wavenumbers_cm-1": "176 213 347 356 460 549 679 863 1038 1194 1300 1533 3228 3281 3325", "to_the_nearest_spectators_Å": ["H4–H(l) 2.11", "H2–H(l) 2.35", "H5–H(l) 2.42"], "structure_Å": "N1 0.00 0.00 1.58; H2 -0.01 0.62 2.40; N3 -0.19 -1.38 2.00; H4 -1.05 -1.46 2.57; H5 0.62 -1.73 2.54; Mo(s) -1.29 0.37 -0.12; Mo(s) 1.44 0.26 -0.06; Mo(s) -0.35 -2.29 -0.11; H(l) -1.46 -3.48 3.06; H(l) -1.76 2.16 2.61; H(l) 3.03 -1.87 2.65"}, "notes": ["Some of the clean face's values are from a cell of another width."], "run_times": ["a search for a fragment's layers with the learned potential PET-MAD (226 atoms): 3,383 s on 16 vCPUs (AMD EPYC).", "anneals by molecular dynamics, and relaxations with a learned potential, and not DFT (154 atoms): 136 s on one shared H100.", "relaxations with a learned potential, and not DFT, 2 runs (154 to 159 atoms): 2 s each on one shared H100.", "rev-vdW-DF2 relaxation of a slab in our DFT code, 9 runs (154 to 159 atoms): 256 to 1,221 s each on 16 vCPUs (AMD EPYC, Intel Xeon).", "a run of our DFT code that needed more memory, 2 runs (154 to 159 atoms): 186 to 392 s each on 16 vCPUs (AMD EPYC, Intel Xeon).", "rev-vdW-DF2 single point on a slab in our DFT code, with a search for lower electronic states, 2 runs (154 to 159 atoms): 259 to 420 s each on 32 vCPUs (AMD EPYC).", "a search for a fragment's poses with the learned potential PET-MAD (105 atoms): 200 s on 16 vCPUs (Intel Xeon).", "a search for a fragment's poses among spectators with the learned potential PET-MAD (159 atoms): 419 s on 16 vCPUs (AMD EPYC).", "rev-vdW-DF2 single point on a slab in our DFT code, with a search for lower electronic states, 2 runs (154 atoms): 61 to 548 s each on 16 vCPUs (AMD EPYC).", "r²SCAN+rVV10 single point on a slab in our DFT code, with a search for lower electronic states, 2 runs (154 to 159 atoms): 332 to 477 s each on 16 vCPUs (AMD EPYC, Intel Xeon).", "optB88-vdW single point on a slab in our DFT code, with a search for lower electronic states, 2 runs (154 to 159 atoms): 114 to 117 s each on 16 vCPUs (AMD EPYC).", "RPBE single point on a slab in our DFT code, with a search for lower electronic states, 2 runs (154 to 159 atoms): 88 to 177 s each on 16 vCPUs (AMD EPYC).", "rev-vdW-DF2 force constants of an adsorbate by finite differences in our DFT code (159 atoms): 1,287 s on 16 vCPUs (Intel Xeon)."]}